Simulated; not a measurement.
{"formula": "Na6CdO4", "space_group": "P4_2/nmc", "property": "spin–orbit splittings at the band edges", "method": {"name": "r²SCAN with spin–orbit coupling", "program": "dft", "known_error": "In our tests on 11 semiconductors with no atom heavier than tellurium, r²SCAN's split-off energies were typically 5% under the measured ones (in Carrier and Wei, arXiv:cond-mat/0403409), while its gaps are usually too narrow, and its spin splittings have had only one test against measurement (Sakano et al., arXiv:1205.3005)."}, "notes": ["The bands, and so the gap, were made self-consistent with spin–orbit coupling, with no atom moved.", "The crystal has an inversion, which with time reversal keeps every level twofold, so no band's spins are split.", "Coordinates of k are in the reciprocal axes of the conventional cell.", "The remaining notes are on the crystal's structure and ground state.", "The gap of an oxide of Zn, Cd, In or tetravalent Sn in r²SCAN is often half the real one."], "caution": "The crystal's structure or ground state is in some doubt; see the notes after the results.", "structure": {"origin_choice": 2, "cell": {"a": 7.598, "c": 5.471}, "sites": [["Na", "4d", 0.25, 0.25, 0.187], ["Na", "8f", 0.5345, 0.4655, 0.25], ["Cd", "2a", 0.75, 0.25, 0.75], ["O", "8g", 0.25, 0.0083, 0.449]], "relaxed_in": "r²SCAN", "starting_structure": "a calculated one from the Alexandria database"}, "values": {"r²SCAN_gap_without_the_coupling_eV": 1.92, "r²SCAN_gap_with_the_coupling_eV": 1.92, "valence_top_at": "near k = (0.17, 0.17, 0)", "conduction_bottom_at": "Γ", "valence_spin_splitting_meV": 0, "valence_spin_splitting_coefficient_α_eV_Å": 0, "conduction_spin_splitting_meV": 0, "conduction_spin_splitting_coefficient_α_eV_Å": 0}, "ground_state": {"method": "r²SCAN", "program": "dft", "energy_above_hull_meV_per_atom": 0, "magnetic_order": "none"}, "notes_on_the_results": {"notes": ["Without the coupling, neither edge is a threefold level that lies clear of the other bands, so no split-off energy is given.", "The remaining notes are on the crystal's structure and ground state.", "Learned potentials relaxed some other structures of this formula and put them higher, and DFT didn't calculate them, so one may still be lower."]}, "run_times": {"this_property": ["r²SCAN+SOC single point with band energies (22 atoms, 45 k-points, with a search for the band edges over many further k-points): 19 s on 16 vCPUs (Intel Xeon)."]}}